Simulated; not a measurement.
{"guest": "Ga", "face": "Ir(211)", "about": "Ga in place of Ir, from the face inwards. That bears on whether it gathers at the face of a growing film of Ir, or is buried in it. The face was cut from the crystal with a = 3.86 Å. It has (111) terraces three atoms wide, between (100) steps.", "method": "Plane-wave PAW DFT in VASP 6.6.1, with its usual datasets at 450 eV. rev-vdW-DF2 made the structures, from the proposals of the learned potential PET-MAD. RPBE, BEEF-vdW and r²SCAN+rVV10 are single points on those, with all lengths scaled to each one's own lattice. The face is an ideal one, in a small cell with no other defect, and energies are electronic unless they say otherwise. The slab is Ir56, 10.1 Å thick with its lowest 16 atoms held, in a cell of 0.73 nm² by 23.7 Å. Its k-mesh is 3×3 for structures and 4×4 shifted for energies, which are extrapolated from a Gaussian smearing of 0.2 eV, and have a dipole correction. The slab's runs have no spin, and each state was tested for a magnet from one start in rev-vdW-DF2. Against rev-vdW-DF2's, lengths are +0.7% in RPBE, +0.6% in BEEF-vdW, -0.4% in r²SCAN+rVV10. The guest is counted from GaH3 less 3/2 H2, in the gas, and the atom that it replaces from solid Ir.", "search": "One Ir atom was replaced in each of 4 of its planes. At each site, PET-MAD relaxed 32 starts up to 1.5 Å off the site, and DFT the lowest one or two that stayed within 2.4 Å of it and left the other atoms on theirs. Any structure in which whole planes of the film had slid was set aside, even if lower, since these values are for the unfaulted film. The guest may be lower between the atoms, on top of the face, or where a neighbour has filled the site, none of which is sought here, and nor is any barrier.", "known_errors": ["Our check against measurements, mostly quoted ones, had only lone atoms in pure metals, with no halogen and only two on a lattice site. It added the interstitials' zero-point energies. For the deepest H's energy against the enthalpy of solution in the bulk, in 14 cases (H), rev-vdW-DF2 was off by a mean 0.11 eV (24% of their mean size), and by 21% in the changes between them, which met our mark. The first figure is 42% in RPBE, 52% in BEEF-vdW and 23% in r²SCAN+rVV10. For the face's state against the deepest, beside the enthalpy of segregation, in 15 cases (C, S, Si and H), rev-vdW-DF2 was off by a mean 0.29 eV (23% of their mean size), and by 56% in the changes between them, which missed our mark. The first figure is 25% in RPBE, 25% in BEEF-vdW and 30% in r²SCAN+rVV10. Those on a lattice site were off by 0.70 eV (50%) and 0.75 eV (79%), against measurements that we had marked beforehand as weak.", "In random samples, the differences between a case's states and tops moved by a mean 0.01 eV (1% of their mean size) and at most 0.10 eV, in 174 cases, with two more k-points each way in rev-vdW-DF2. Lone atoms' formation energies then moved by a mean 0.01 eV (1% of their mean size) and at most 0.14 eV, in 171 cases. The Bader charges' grid wasn't tested.", "Our DFT code, a second code with its own datasets, differed on the energies between states and tops by a mean 0.02 eV (1% of their mean size) and at most 0.14 eV, in 122 cases, and in r²SCAN+rVV10 by a mean 0.02 eV (1% of their mean size) and at most 0.15 eV, in 122 cases. It didn't repeat the formation energies.", "On lattice sites, a larger slab moved those differences in rev-vdW-DF2 by a mean 0.11 eV (13% of their mean size) and at most 0.53 eV, in 18 cases, and the formation energies by a mean 0.09 eV (5% of their mean size) and at most 0.59 eV, in 20 cases.", "Between the atoms, a larger slab moved those differences in rev-vdW-DF2 by a mean 0.08 eV (4% of their mean size) and at most 0.37 eV, in 9 cases, and the formation energies by a mean 0.05 eV (4% of their mean size) and at most 0.20 eV, in 9 cases.", "With three times the starts, on the same potential, 1 of 119 states and 1 of 15 tops were new or over 0.05 eV lower."], "sites": [{"site_under_the_outermost_atoms_Å": 0.0, "the_guest_lies": "in the site", "formation_energy_eV": {"rev-vdW-DF2": -3.44, "RPBE": -2.93, "BEEF-vdW": -3.21, "r²SCAN+rVV10": -3.56, "range": "0.63 eV, 19% of their mean size", "signs": "agree"}, "energy_over_that_at_4.6_Å_eV": {"rev-vdW-DF2": -1.8, "RPBE": -1.6, "BEEF-vdW": -1.66, "r²SCAN+rVV10": -1.68, "range": "0.20 eV, 12% of their mean size", "signs": "agree"}, "in_rev-vdW-DF2": {"move_off_the_site_Å": 0.13, "height_over_the_clean_face's_outermost_atoms_Å": 0.13, "nearest_neighbours_Å": {"Ir": [2.73, 2.73, 2.74, 2.74, 2.76, 2.77, 2.77]}, "bader_charge_e": 0.51, "largest_move_of_a_film_atom_Å": 0.04, "it_and_its_neighbours_Å": "Ga 0.00 0.00 0.13; Ir -0.80 -1.10 -2.24; Ir 0.91 1.00 -2.24; Ir -2.58 0.34 -0.72; Ir -0.85 2.46 -0.72; Ir 1.78 -1.45 -1.40; Ir -1.78 -2.12 0.01; Ir 1.72 2.16 0.00"}}, {"site_under_the_outermost_atoms_Å": 0.7, "the_guest_lies": "in the site", "formation_energy_eV": {"rev-vdW-DF2": -2.91, "RPBE": -2.49, "BEEF-vdW": -2.75, "r²SCAN+rVV10": -3.1, "range": "0.61 eV, 22% of their mean size", "signs": "agree"}, "energy_over_that_at_4.6_Å_eV": {"rev-vdW-DF2": -1.28, "RPBE": -1.16, "BEEF-vdW": -1.19, "r²SCAN+rVV10": -1.22, "range": "0.12 eV, 10% of their mean size", "signs": "agree"}, "in_rev-vdW-DF2": {"move_off_the_site_Å": 0.34, "height_over_the_clean_face's_outermost_atoms_Å": -0.43, "nearest_neighbours_Å": {"Ir": [2.65, 2.65, 2.65, 2.65, 2.79, 2.79, 2.92, 2.92, 3.05]}, "bader_charge_e": 0.68, "largest_move_of_a_film_atom_Å": 0.1, "it_and_its_neighbours_Å": "Ga 0.00 0.00 -0.43; Ir -2.45 0.22 -1.40; Ir -0.71 2.36 -1.40; Ir 0.93 -2.44 -0.02; Ir 2.58 -0.43 -0.02; Ir 1.91 2.02 -0.71; Ir -1.60 -2.27 -0.71; Ir -0.71 -1.17 -3.01; Ir 1.00 0.92 -3.01; Ir 1.89 -1.54 -2.27"}}, {"site_under_the_outermost_atoms_Å": 2.2, "the_guest_lies": "in the site", "formation_energy_eV": {"rev-vdW-DF2": -2.13, "RPBE": -1.81, "BEEF-vdW": -2.05, "r²SCAN+rVV10": -2.43, "range": "0.62 eV, 29% of their mean size", "signs": "agree"}, "energy_over_that_at_4.6_Å_eV": {"rev-vdW-DF2": -0.5, "RPBE": -0.48, "BEEF-vdW": -0.5, "r²SCAN+rVV10": -0.55, "range": "0.07 eV, 14% of their mean size", "signs": "agree"}, "in_rev-vdW-DF2": {"move_off_the_site_Å": 0.04, "height_over_the_clean_face's_outermost_atoms_Å": -2.29, "nearest_neighbours_Å": {"Ir": [2.6, 2.6, 2.65, 2.69, 2.69, 2.74, 2.75, 2.75, 2.76, 2.76, 2.8, 2.8]}, "bader_charge_e": 0.86, "largest_move_of_a_film_atom_Å": 0.07, "it_and_its_neighbours_Å": "Ga 0.00 0.00 -2.29; Ir -0.90 -1.00 -0.06; Ir 0.80 1.09 -0.06; Ir 1.71 -1.39 -3.75; Ir 0.87 1.08 -4.59; Ir -0.89 -1.06 -4.59; Ir -1.74 1.42 -0.72; Ir -0.89 2.49 -3.03; Ir -2.62 0.37 -3.03; Ir 1.75 2.13 -2.25; Ir -1.74 -2.14 -2.25; Ir 0.86 -2.49 -1.35; Ir 2.61 -0.35 -1.35"}}, {"site_under_the_outermost_atoms_Å": 4.6, "the_guest_lies": "in the site", "formation_energy_eV": {"rev-vdW-DF2": -1.63, "RPBE": -1.33, "BEEF-vdW": -1.55, "r²SCAN+rVV10": -1.88, "range": "0.55 eV, 34% of their mean size", "signs": "agree"}, "in_rev-vdW-DF2": {"move_off_the_site_Å": 0.01, "height_over_the_clean_face's_outermost_atoms_Å": -4.6, "nearest_neighbours_Å": {"Ir": [2.71, 2.71, 2.71, 2.71, 2.72, 2.72, 2.72, 2.74, 2.74, 2.74, 2.76, 2.76]}, "bader_charge_e": 0.81, "largest_move_of_a_film_atom_Å": 0.03, "it_and_its_neighbours_Å": "Ga 0.00 0.00 -4.60; Ir 0.89 1.04 -6.94; Ir -0.84 -1.07 -6.94; Ir 0.88 1.04 -2.25; Ir -0.84 -1.07 -2.25; Ir -0.86 2.46 -5.37; Ir -2.59 0.35 -5.37; Ir 1.74 -1.42 -6.14; Ir -1.74 1.42 -3.03; Ir 0.87 -2.47 -3.78; Ir 2.59 -0.36 -3.78; Ir -1.74 -2.14 -4.59; Ir 1.75 2.13 -4.59"}}], "run_times": ["a search with the learned potential PET-MAD, 5 runs (56 atoms): 39 to 68 s each on 16 vCPUs (AMD EPYC).", "rev-vdW-DF2 single point on a slab in our DFT code, 5 runs (56 atoms): 70 to 114 s each on 16 vCPUs (Intel Xeon).", "r²SCAN+rVV10 single point on a slab in our DFT code, 5 runs (56 atoms): 225 to 363 s each on 16 vCPUs (Intel Xeon)."]}